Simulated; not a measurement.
{"step": "WCl4* → WCl3* + Cl*", "face": "tetragonal WSi₂(112)", "about": "Part of a network of reactions for the thermal atomic layer deposition of WSi2 on itself. The slab was cut from the crystal at rev-vdW-DF2's lattice (a = 3.226, c = 7.858 Å), and is 8.4 Å thick, with its lowest 57% of atoms held and Si outermost. In rev-vdW-DF2 it had the lowest surface energy of 19 endings of 9 low-index faces that aren't polar, each in its smallest cell, at chemical potentials midway between those of the film's equilibria with its two neighbouring solids. In rev-vdW-DF2's tests of this slab with Cl, CO and an adatom, a finer k-mesh than the energies' moved an energy of adsorption by up to 0.005 eV (0.3%), a wider cell (where the site was the same) by 0.04 eV (2.4%), and more held layers by 0.09 eV (5.5%), where the percentages are of those energies' mean size. Its outer atoms shift off their symmetric places, in patterns that lie within 0.02 eV a cell of one another. The film is taken to be this form of the crystal, though it may grow in another, or be amorphous.", "method": "Plane-wave PAW DFT in our DFT code. rev-vdW-DF2 made the structures and vibrations, from starts that learned potentials proposed, and r²SCAN+rVV10, optB88-vdW and RPBE are single points on those structures. optB88-vdW is close kin to rev-vdW-DF2, so their agreement shows little, and RPBE has no dispersion, so it binds large fragments too weakly. A star marks what is adsorbed. Each fragment is alone in its cell on a clean face, where a film that grows is crowded and rough. Energies are electronic, with no zero-point energy unless they say so. The slab is W24Si60, with its lowest 48 atoms held, in a cell of 1.24 nm² by 25 Å, with a dipole correction. Its k-mesh is 2×2 shifted for structures and 3×3 for energies, which are extrapolated from a Gaussian smearing of 0.2 eV. Each energy had a search for lower electronic states. rev-vdW-DF2's also tested for a magnet, and the other methods have spin only where it found one. Wavenumbers are with the slab held still, so by the reduced mass the stretch of a bond to one of its atoms is too low, by up to about half where that atom is much the lighter. Reactants and products are each at their lowest found, and apart, from runs that aren't among those timed here. Atoms count as bonded within 1.22 times the sum of their covalent radii plus 0.1 Å, and hollows of different stacking aren't told apart.", "search": "The learned potential PET-MAD began 18 scans and 40 guesses with the bonds half made, and refined the lowest, which it also tried at 24 other places. Another learned potential climbed from 32 copies of the lowest tops. DFT tried 3 of the lowest paths, and a lower one may exist. Moves between sites and conformers are taken to be faster than the step. One calculator jumped between all these structures, which is the likely cause of any warning on its trajectory's energy.", "known_errors": ["Against 15 barriers of small molecules on Ru, Rh, Ir and NiAl, derived from measurements (three are those of functionals that match molecular beams, one of them RPBE), the mean absolute error was 0.41 eV (46% of the mean size) in rev-vdW-DF2, 0.50 (55%) in r²SCAN+rVV10, 0.35 (39%) in optB88-vdW and 0.16 (18%) in RPBE. On average rev-vdW-DF2 put the 7 from the gas 0.56 eV (77%) too low, the 5 splittings on the surface 0.29 eV (31%) too low and the 3 recombinations 0.28 eV (22%) too high. In rev-vdW-DF2, 29 differences between them of over 0.2 eV (0.87 on average) were 58% off, and 86% had the right sign. So rev-vdW-DF2 missed our pass mark (0.2 eV and 25%, with differences under 50% off and 85% right in sign). RPBE met it. Trends between faces are barely tested. No measured case had a halogen, a precursor or a large ligand, or was on Mo or a silicide.", "In all 26 whole reactions that were checked against tabulated enthalpies (of metal halides, carbonyls and RuO₄), all four methods put the way from the gaseous precursor to the film too far uphill, by a mean 1.6 to 1.9 eV a molecule (47% to 57% of the mean size). Their spread doesn't show this error, and how it's shared among the steps is unknown.", "A random 162 steps were searched again on PET-MAD alone, about three times as hard and from another seed. In rev-vdW-DF2 its top was over 0.1 eV lower (about 14% of a typical barrier) in 24, and that much higher in 11. Only 10 of the lower ones were converged saddles that lead to the products, and those were at most 0.5 eV lower.", "As a test of the program alone, VASP made r²SCAN+rVV10 single points on the same structures for 1099 steps of smaller fragments without spin. Its barriers differed from our DFT code's by a mean 0.004 eV (0.6% of their mean size), and by at most 0.03."], "outcome": "On the lowest proposed path DFT found no saddle, and its start relaxed straight to the products. The top is no stationary point: DFT relaxed it with its reacting coordinates held where PET-MAD's path was highest, and with springs on any other bond within the adsorbate that was about to part.", "rates": {"about": "By transition-state theory, at kT/h over the highest in free energy of the top and the two sides, with no tunnelling, diffusion or count of equivalent paths. Where two fragments meet, a constant is per site, and is to be multiplied by both coverages. The adsorbate's atoms vibrate harmonically on a rigid slab, with imaginary modes and those under 50 cm⁻¹ raised to that, which understates the entropy of what is loosely bound.", "°C": [200, 300, 400], "backward": {"rev-vdW-DF2_zero_point_change_to_the_top_eV": 0.0, "rev-vdW-DF2_prefactor_over_the_top_at_300_°C_per_s": "2.4e+12", "log10_rate_constant_per_s": {"rev-vdW-DF2": [-8.1, -4.6, -2.0], "r²SCAN+rVV10": [-11.3, -7.2, -4.3], "optB88-vdW": [-6.6, -3.3, -1.0], "RPBE": [-9.5, -5.7, -3.0], "range": [4.7, 3.9, 3.3], "range_without_RPBE": [4.7, 3.9, 3.3]}}}, "in_rev-vdW-DF2": {"apart": {"WCl3*": "W to 5 Si and 2 W; Cl to 1 Si (×2)", "Cl*": "Cl to 1 Si"}, "along_the_path": {"top": {"eV_against_the_top_on_the_structures_mesh": 0.0, "parting_W1–Cl3_Å": 3.11, "bonded": "W to 2 Si and 1 W; Cl to 1 Si"}, "after": {"eV_against_the_top_on_the_structures_mesh": -0.04, "parting_W1–Cl3_Å": 3.54, "bonded": "W to 2 Si and 1 W; Cl to 1 Si"}}, "at_the_top": {"bonds_to_the_slab_Å": {"W1–Si(s)": [2.49, 2.6], "W1–W(s)": [2.78], "Cl3–Si(s)": [2.13]}, "own_bonds_Å": {"W1–Cl2": 2.31, "W1–Cl4": 2.4, "W1–Cl5": 2.31}, "bader_charge_e": -0.96, "bader_charges_e": {"W1": 1.24, "Cl2": -0.49, "Cl3": -0.71, "Cl4": -0.51, "Cl5": -0.5}, "work_function_eV": {"clean": 4.63, "with_it": 5.29}, "d_band_centre_of_the_bonded_atoms_when_clean_eV": -0.31, "largest_move_of_a_slab_atom_Å": 0.5, "wavenumbers_cm-1": "27 45 52 70 77 90 112 127 140 161 166 284 302 327 338", "structure_Å": "W1 0.00 0.00 1.49; Cl2 -1.19 1.60 2.66; Cl3 -2.70 -1.36 2.22; Cl4 1.99 0.66 2.64; Cl5 0.51 -2.15 2.19; W(s) -0.92 0.04 -1.14; Si(s) 1.53 -0.83 -0.44; Si(s) 0.66 1.92 0.06; Si(s) -2.69 -1.30 0.09"}}, "notes": ["WCl4* has no energy, as it relaxed to WCl2* + 2 Cl*.", "Another path has a saddle in rev-vdW-DF2, at +0.36 eV from this top."], "run_times": ["a search for a fragment's poses with the learned potential PET-MAD (89 atoms): 612 s on 16 vCPUs (AMD EPYC).", "a search for a step's saddles with the learned potential PET-MAD (89 atoms): 800 s on 16 vCPUs (AMD EPYC).", "rev-vdW-DF2 search for a saddle and its ends in our DFT code, with the learned potential PET-MAD choosing the steps, 2 runs (89 atoms): 924 to 1,965 s each on 16 vCPUs (AMD EPYC).", "rev-vdW-DF2 relaxation of a slab in our DFT code (84 atoms): 26 s on 16 vCPUs (AMD EPYC).", "rev-vdW-DF2 single point on a slab in our DFT code, with a search for lower electronic states, 3 runs (84 to 89 atoms): 16 to 306 s each on 16 vCPUs (AMD EPYC).", "r²SCAN+rVV10 single point on a slab in our DFT code, with a search for lower electronic states, 2 runs (84 to 89 atoms): 82 to 141 s each on 16 vCPUs (AMD EPYC).", "optB88-vdW single point on a slab in our DFT code, with a search for lower electronic states, 2 runs (84 to 89 atoms): 29 to 55 s each on 16 vCPUs (AMD EPYC).", "RPBE single point on a slab in our DFT code, with a search for lower electronic states, 2 runs (84 to 89 atoms): 19 to 50 s each on 16 vCPUs (AMD EPYC).", "searches for saddles and their ends with a learned potential, and not DFT (89 atoms): 27 s on one shared H100.", "rev-vdW-DF2 force constants of an adsorbate by finite differences in our DFT code (89 atoms): 421 s on 16 vCPUs (AMD EPYC)."]}